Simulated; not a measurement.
{"series": "recombinative desorption, as the site changes (reaction: I* + H* → HI(g); crystal: Ge; face: (001)-2×1; cover of the other sites: none; site's atoms: Ge and Sn)", "what_changes": "the site", "about": "These values are gathered from the members' own records, and the series may have further members that aren't given here. A pair of members is compared in the methods that have both. The methods disagree on it if two put it in opposite orders, each by more than any stated margin, and it's otherwise too close to tell if one is within that margin. Signs are counted likewise. A percentage is null where the mean size is within the margin. Agreement between methods doesn't show that they're right.", "quantities": [{"quantity": "the largest rise on the whole way from the reactants to the products, any desorption included, in eV", "methods_and_checks": ["Plane-wave PAW DFT on slabs in the DFT code, with no zero-point terms. A learned potential proposed the structures, r²SCAN+rVV10 converged them, and any other method is a single point on those. This sort of step missed our check against measurements. Against 6 measured barriers to the desorption of H₂ from Si, Ge and diamond, and of HCl and HBr from Ge, with zero-point terms added and the lowest of our mechanisms for each, r²SCAN+rVV10 was off by 0.33 eV on average (15% of their mean size), and too high in 4. On the same structures the error was 0.34 eV (15%) in HSE06-D3(BJ), 0.43 eV (19%) in rev-vdW-DF2, 0.49 eV (21%) in RPBE. Of 8 differences over 0.3 eV between those cases, r²SCAN+rVV10 had the right sign in 8, and was off by 0.63 eV (39%) on average. Most of the references rest on desorption peaks with an assumed prefactor, and are uncertain by about 15%. The largest misses, on diamond, are each for one mechanism. RPBE has no dispersion term, so can put a state that dispersion binds, as it does a large adsorbed molecule, far too high. The methods' agreement is therefore also counted without it."], "members": [{"member": "at facing atoms of two dimer rows (Ge–I and Sn–H)", "note": "No saddle was found.", "r²SCAN+rVV10": 1.59, "HSE06-D3(BJ)": 1.64, "rev-vdW-DF2": 1.29, "RPBE": 0.85}, {"member": "at neighbouring atoms of two dimers in one row (Ge–I and Sn–H)", "note": "No path was found."}, {"member": "at the two atoms of one dimer (Ge–I and Sn–H)", "r²SCAN+rVV10": 1.9, "HSE06-D3(BJ)": 1.98, "rev-vdW-DF2": 1.54, "RPBE": 1.15}], "agreement": {"margin": 0.03, "all methods but RPBE": {"on_each_member's_sign": {"agree": 2, "disagree": 0}, "on_each_pair's_order": {"agree": 1, "disagree": 0}}, "all methods": {"on_each_member's_sign": {"agree": 2, "disagree": 0}, "on_each_pair's_order": {"agree": 1, "disagree": 0}}, "HSE06-D3(BJ) against r²SCAN+rVV10": {"on_each_member's_sign": {"agree": 2, "disagree": 0}, "on_each_pair's_order": {"agree": 1, "disagree": 0}, "mean_difference": 0.065, "mean_absolute_difference_as_percent_of_the_mean_size": 3.7, "mean_absolute_difference_in_changes_between_members_as_percent_of_their_mean_size": 9.7}, "rev-vdW-DF2 against r²SCAN+rVV10": {"on_each_member's_sign": {"agree": 2, "disagree": 0}, "on_each_pair's_order": {"agree": 1, "disagree": 0}, "mean_difference": -0.33, "mean_absolute_difference_as_percent_of_the_mean_size": 18.9, "mean_absolute_difference_in_changes_between_members_as_percent_of_their_mean_size": 19.4}, "RPBE against r²SCAN+rVV10": {"on_each_member's_sign": {"agree": 2, "disagree": 0}, "on_each_pair's_order": {"agree": 1, "disagree": 0}, "mean_difference": -0.745, "mean_absolute_difference_as_percent_of_the_mean_size": 42.7, "mean_absolute_difference_in_changes_between_members_as_percent_of_their_mean_size": 3.2}}}, {"quantity": "the reaction energy, in eV", "methods_and_checks": ["Plane-wave PAW DFT on slabs in the DFT code, with no zero-point terms. A learned potential proposed the structures, r²SCAN+rVV10 converged them, and any other method is a single point on those. This sort of step missed our check against measurements. Against 6 measured barriers to the desorption of H₂ from Si, Ge and diamond, and of HCl and HBr from Ge, with zero-point terms added and the lowest of our mechanisms for each, r²SCAN+rVV10 was off by 0.33 eV on average (15% of their mean size), and too high in 4. On the same structures the error was 0.34 eV (15%) in HSE06-D3(BJ), 0.43 eV (19%) in rev-vdW-DF2, 0.49 eV (21%) in RPBE. Of 8 differences over 0.3 eV between those cases, r²SCAN+rVV10 had the right sign in 8, and was off by 0.63 eV (39%) on average. Most of the references rest on desorption peaks with an assumed prefactor, and are uncertain by about 15%. The largest misses, on diamond, are each for one mechanism. RPBE has no dispersion term, so can put a state that dispersion binds, as it does a large adsorbed molecule, far too high. The methods' agreement is therefore also counted without it."], "members": [{"member": "at facing atoms of two dimer rows (Ge–I and Sn–H)", "r²SCAN+rVV10": 1.59, "HSE06-D3(BJ)": 1.64, "rev-vdW-DF2": 1.29, "RPBE": 0.85}, {"member": "at neighbouring atoms of two dimers in one row (Ge–I and Sn–H)", "r²SCAN+rVV10": 1.7, "HSE06-D3(BJ)": 1.77, "rev-vdW-DF2": 1.38, "RPBE": 0.95}, {"member": "at the two atoms of one dimer (Ge–I and Sn–H)", "r²SCAN+rVV10": 1.9, "HSE06-D3(BJ)": 1.98, "rev-vdW-DF2": 1.54, "RPBE": 1.14}], "agreement": {"margin": 0.03, "all methods but RPBE": {"on_each_member's_sign": {"agree": 3, "disagree": 0}, "on_each_pair's_order": {"agree": 3, "disagree": 0}}, "all methods": {"on_each_member's_sign": {"agree": 3, "disagree": 0}, "on_each_pair's_order": {"agree": 3, "disagree": 0}}, "HSE06-D3(BJ) against r²SCAN+rVV10": {"on_each_member's_sign": {"agree": 3, "disagree": 0}, "on_each_pair's_order": {"agree": 3, "disagree": 0}, "mean_difference": 0.0667, "mean_absolute_difference_as_percent_of_the_mean_size": 3.9, "mean_absolute_difference_in_changes_between_members_as_percent_of_their_mean_size": 9.7}, "rev-vdW-DF2 against r²SCAN+rVV10": {"on_each_member's_sign": {"agree": 3, "disagree": 0}, "on_each_pair's_order": {"agree": 3, "disagree": 0}, "mean_difference": -0.327, "mean_absolute_difference_as_percent_of_the_mean_size": 18.9, "mean_absolute_difference_in_changes_between_members_as_percent_of_their_mean_size": 19.4}, "RPBE against r²SCAN+rVV10": {"on_each_member's_sign": {"agree": 3, "disagree": 0}, "on_each_pair's_order": {"agree": 3, "disagree": 0}, "mean_difference": -0.75, "mean_absolute_difference_as_percent_of_the_mean_size": 43.4, "mean_absolute_difference_in_changes_between_members_as_percent_of_their_mean_size": 6.5}}}]}